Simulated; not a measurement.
{"formula": "TiRh4Al5", "space_group": "P4/mmm", "property": "electric field gradients and quadrupole couplings", "method": {"name": "r²SCAN", "program": "dft", "known_error": "In our tests on 74 crystals, none a known magnet or with a U, 83 quadrupole couplings lay typically 10% from the measured ones, but small ones can be far off, and in four salts with nearly degenerate d orbitals Fe's Mössbauer splittings were mostly 1.6 to 3 times too large."}, "notes": ["The gradients are for atoms at rest. Vzz is the tensor's principal value of largest size. A coupling is the size of eQVzz/h, for the isotope's tabulated quadrupole moment Q (Stone, IAEA, INDC(NDS)-0833, 2021). A site's number counts its element's sites in the structure's order.", "The gradients are those of the magnetic state, whose order, uneven filling of the orbitals or slight distortion can give a site a gradient or an asymmetry that the structure's symmetry forbids. Where it makes a site's atoms differ, the largest is given. An NQR line leaves out the hyperfine field of that order, which would split it."], "caution": "Some of these results are doubtful; see the notes after them.", "values": {"sites": {"Ti": {"Vzz_1e21_V_per_m2": 3.52, "asymmetry": 0.0, "isotope": "49Ti", "quadrupole_coupling_size_MHz": 21.1, "highest_NQR_line_MHz": 4.51}, "Rh1": {"Vzz_1e21_V_per_m2": 2.34, "asymmetry": 0.0}, "Rh2": {"Vzz_1e21_V_per_m2": 0.51, "asymmetry": 0.0}, "Al1": {"Vzz_1e21_V_per_m2": 0.07, "asymmetry": 0.0, "Vzz_axis": "along c", "isotope": "27Al", "quadrupole_coupling_size_MHz": 0.238, "highest_NQR_line_MHz": 0.071}, "Al2": {"Vzz_1e21_V_per_m2": -1.04, "asymmetry": 0.0, "Vzz_axis": "along c", "isotope": "27Al", "quadrupole_coupling_size_MHz": 3.68, "highest_NQR_line_MHz": 1.1}, "Al3": {"Vzz_1e21_V_per_m2": -0.05, "asymmetry": 0.0, "Vzz_axis": "along c", "isotope": "27Al", "quadrupole_coupling_size_MHz": 0.194, "highest_NQR_line_MHz": 0.058}}}, "structure": {"cell": {"a": 2.957, "c": 15.796}, "sites": [["Ti", "1a", 0, 0, 0], ["Rh", "2g", 0, 0, 0.2151], ["Rh", "2g", 0, 0, 0.4052], ["Al", "1d", 0.5, 0.5, 0.5], ["Al", "2h", 0.5, 0.5, 0.1197], ["Al", "2h", 0.5, 0.5, 0.309]], "relaxed_in": "r²SCAN", "starting_structure": "a calculated one from the Alexandria database"}, "ground_state": {"method": "r²SCAN", "program": "dft", "energy_above_hull_meV_per_atom": 26, "magnetic_order": "antiferromagnetic"}, "notes_on_the_results": {"notes": ["At Al1, a coarser mesh of k-points changes the gradient by 27%.", "At Al3, a coarser mesh of k-points changes the gradient by 11%.", "By Löwdin's projections, Al1's p orbital along the axis of Vzz holds 0.72 electrons, and the two across it 0.72 each on average; Al2's p orbital along the axis of Vzz holds 0.83 electrons, and the two across it 0.75 each on average; Al3's p orbital along the axis of Vzz holds 0.72 electrons, and the two across it 0.72 each on average. These counts move charge from anions to cations, so they compare only between sites with like neighbours, and to about 0.03 electron. In our tests an imbalance of under 0.2 electron followed the gradient poorly.", "At Ti, Rh1 and Rh2, a coarser mesh of k-points may change the gradient by up to a quarter, or by 0.04 × 10²¹ V/m² where it is small.", "The remaining notes are on the crystal's structure and ground state.", "Only some starts reach its moments, and DFT often gives such a metal moments that the real one lacks, so this one's may not be real."]}, "run_times": {"this_property": ["r²SCAN single point with electric field gradients, 2 runs (20 atoms, spin-polarised): 25 s (324 k-points) and 37 s (675 k-points) on 16 vCPUs (AMD EPYC).", "r²SCAN single point (20 atoms, 324 k-points, spin-polarised): 29 s on 16 vCPUs (AMD EPYC).", "Together these used 24 vCPU-minutes."]}}